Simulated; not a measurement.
{"formula": "BaLaCdNbO6", "space_group": "P1", "property": "effective masses", "method": {"name": "r²SCAN without spin–orbit coupling or phonons, as the bare bands' conductivity masses, averaged over each edge's carriers at 300 K", "program": "The DFT code and BoltzTraP2 26.3.1", "known_error": "In our tests against HSE06 with spin–orbit coupling, r²SCAN's mean masses were 8% off for the electrons of 12 semiconductors and 13% off for the holes of nine, which were mostly too light."}, "notes": ["A carrier's mass is the harmonic mean over directions.", "The distance to the next band is the least at one k-point, among the states within 0.1 eV of the edge.", "Coordinates of k are in the reciprocal axes of the conventional cell.", "The remaining notes are on the crystal's structure and ground state.", "In a wide-gap oxide of Ti, V, Nb, Ta, Mo or W, the gap in r²SCAN is typically 0 to 15% below the measured edge of absorption, by our tests."], "values": {"electron_mass_mₑ": 1.9, "electron_masses_by_direction_mₑ": {"at 5° from [110]": 1.0, "at 14° from [101]": 2.7, "at 14° from [011]": 4.8}, "electron_density_of_states_mass_mₑ": 3.5, "effective_density_of_conduction_states_at_300_K_per_cm3": 1.6e+20, "conduction_bottom_at": "near k = (0.35, −0.35, 0.38)", "distance_to_the_next_conduction_band_eV": 0.22, "hole_mass_mₑ": 1.2, "hole_masses_by_direction_mₑ": {"at 12° from the normal to the bc plane": 0.71, "at 12° from [01−1]": 0.94, "at 4° from [011]": 20}, "hole_density_of_states_mass_mₑ": 2.2, "effective_density_of_valence_states_at_300_K_per_cm3": 7.9e+19, "valence_top_at": "zone-boundary point k = (0.5, −0.5, 0)", "distance_to_the_next_valence_band_eV": 0.11}, "structure": {"cell": {"a": 5.837, "b": 5.858, "c": 5.873, "alpha": 90.45, "beta": 119.34, "gamma": 119.35}, "sites": [["Ba", "1a", 0, 0, 0], ["La", "1a", 0.0087, 0.487, 0.5253], ["Cd", "1a", 0.5066, 0.7508, 0.2558], ["Nb", "1a", 0.5057, 0.2555, 0.7525], ["O", "1a", 0.0366, 0.0787, 0.5534], ["O", "1a", 0.4599, 0.9505, 0.9042], ["O", "1a", 0.472, 0.5392, 0.569], ["O", "1a", 0.4856, 0.0753, 0.456], ["O", "1a", 0.617, 0.4817, 0.0984], ["O", "1a", 0.9775, 0.4711, 0.9305]], "relaxed_in": "r²SCAN", "starting_structure": "a calculated one from the Alexandria database"}, "ground_state": {"method": "r²SCAN", "program": "dft", "energy_above_hull_meV_per_atom": 32, "magnetic_order": "none"}, "run_times": {"this_property": ["r²SCAN single point with band energies, 5 runs (10 atoms, 4×4×4 k-mesh): from 6 s (bands at 172 k-points) to 21 s (bands at 320 k-points) on 16 vCPUs, summing to 56 s.", "r²SCAN single point with band energies (10 atoms, 4×4×4 k-mesh, bands at 1 k-point): 12 s on 4 vCPUs (Intel Xeon).", "BoltzTraP2, band interpolation and Boltzmann transport (10 atoms, 4 bands, 676 irreducible k-points): 13 s on 4 vCPUs (AMD EPYC).", "Together these used 17 vCPU-minutes."]}}